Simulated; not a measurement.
{"formula": "Rb3MnIn3Br8", "space_group": "R-3m", "property": "relaxed structure and formation energy", "method": {"name": "r²SCAN+U+rVV10 (U = 1.7 eV on Mn)", "program": "dft", "known_error": "On oxides and halides with a U in our tests, it missed measured formation enthalpies by 0.03 eV per atom and volumes by 2% on average. Its competing phases and elements may have used any of our builds. Put on one zero, their energies agreed within 0.13 meV per atom in nine of ten, but about one magnetic run in fifty ended in another state."}, "notes": ["A learned potential took the relaxation's first steps, and DFT finished it. No distortion of lower symmetry was looked for, except any that an order of spins or orbitals brings, so the crystal may be unstable against one.", "The hull is built from a list of measured and predicted phases of these elements, in the same method. Most of those were relaxed by a learned potential and then loosely by DFT, which in a few left the potential's cell as it was.", "The energies of the metals with a U, and of O₂, F₂ and Cl₂, each have a shift that is fitted to measured formation enthalpies.", "A label such as Br1 counts that element's sites, in the structure's order.", "The formation energy is relative to bcc Rb, Mn's fitted energy, fcc In and solid Br₂.", "Our list of phases has no other structure of this formula, so none was compared.", "In our tests on five chlorides and bromides, the gap in r²SCAN with a U was up to 1.5 eV too narrow.", "r²SCAN+U+rVV10 can choose the wrong magnetic order, or give one to a crystal that really has none."], "caution": "Some of these results are doubtful; see the notes after them.", "values": {"formation_energy_eV_per_atom": -1.286, "energy_above_hull_meV_per_atom": 76, "band_gap_eV": 2.88, "gap_is_direct": false, "least_direct_gap_eV": 3.1, "density_g_per_cm3": 3.71, "volume_Å3_per_atom": 38.67, "magnetic_order": "ferromagnetic", "kind_of_order_is_decided_in_this_method": false, "net_moment_μB_per_formula_unit": 5.0, "dimensions_of_bonding": 3, "is_polar": false, "nearest_neighbours_Å": {"Mn–Br": 2.74, "In–Br": 3.27, "Rb–Br": 3.35}, "neighbours": {"Rb": "6 Br (2 at 3.35 and 4 at 3.40 Å) [RbBr₆ octahedron, angles 70 to 110°]", "Mn": "6 Br at 2.74 Å [MnBr₆ octahedron]", "In": "6 Br (2 at 3.27 and 4 at 3.31 Å) [InBr₆ octahedron, angles 71 to 109°]", "Br1": "3 In at 3.27 Å and 3 Rb at 3.35 Å", "Br2": "1 Mn at 2.74 Å, 2 In at 3.31 Å and 2 Rb at 3.40 Å"}, "lowest_mixture_of_other_formulas": [{"formula": "RbInBr3", "space_group": "P-3", "share_of_atoms": 0.5, "formation_energy_eV_per_atom": -1.4, "structure_is_by_analogy": true}, {"formula": "RbMnBr3", "space_group": "Pnma", "share_of_atoms": 0.278, "formation_energy_eV_per_atom": -1.585, "structure_is_by_analogy": true}, {"formula": "Rb4MnBr6", "space_group": "R-3c", "share_of_atoms": 0.122, "formation_energy_eV_per_atom": -1.812, "structure_is_by_analogy": true}, {"formula": "In", "share_of_atoms": 0.1}], "energy_above_that_mixture_meV_per_atom": 76}, "structure": {"cell": {"a": 9.289, "c": 23.287}, "sites": [["Rb", "9d", 0.5, 0, 0.5], ["Mn", "3a", 0, 0, 0], ["In", "9e", 0.5, 0, 0], ["Br", "6c", 0, 0, 0.2529], ["Br", "18h", 0.1398, 0.8602, 0.0671]], "relaxed_in": "r²SCAN+U+rVV10 (U = 1.7 eV on Mn)", "before_relaxation": {"source": "a calculated one from the Alexandria database", "space_group": "R-3m", "cell": {"a": 9.488, "c": 23.605}, "sites": [["Rb", "9d", 0.5, 0, 0.5], ["Mn", "3a", 0, 0, 0], ["In", "9e", 0.5, 0, 0], ["Br", "6c", 0, 0, 0.2531], ["Br", "18h", 0.1373, 0.8627, 0.0658]]}}, "notes_on_the_results": {"notes": ["Another state ties with parallel spins, which are shown by convention.", "Through its 6 Br, Mn shares edges with 6 In. Through its 6 Br, In shares edges with 2 Mn and 4 In. That count leaves out Rb.", "The magnetic order is undecided, since the lowest states are too close to rank with confidence. The spins lie 9.3 Å or more apart and hardly couple, so they would be paramagnetic at all but the lowest temperatures.", "Occupations of the d shells' natural orbitals, out of 1 for each spin, with U = 1.7 eV on Mn: Mn, majority 1.00 × 5 and minority 0.09 × 2, 0.02 × 3.", "The band gap runs from the top of the valence bands at the zone-boundary point k = (0.5, 0, 0.5) in the minority spin to the bottom of the conduction bands at the zone-boundary point k = (0, 0, 1.5) in the other. The least direct gap within one spin lies at the zone-boundary point k = (0, 0, 1.5). Here k is in the reciprocal axes of the conventional cell."]}, "run_times": {"relaxation_and_ground_state": ["The learned potential PET-OMat, first guess at the structure, which DFT may not use (15 atoms): 13 s on 4 vCPUs (AMD EPYC).", "r²SCAN+U+rVV10 single point, 3 runs (15 atoms, spin-polarised): from 23 s (16 k-points, light settings) to 33 s (32 k-points, light settings) on 4 vCPUs (Intel Xeon), summing to 81 s.", "r²SCAN+U+rVV10 single point, 3 runs (30 atoms, spin-polarised, light settings): from 15 s (8 k-points) to 18 s (16 k-points) on 16 vCPUs (Intel Xeon), summing to 48 s.", "r²SCAN+U+rVV10 relaxation, 3 runs (spin-polarised): from 11 s (15 atoms, 4×4×4 k-mesh, 2 steps) to 59 s (30 atoms, 32 k-points, 2 steps) on 16 vCPUs (Intel Xeon), summing to 91 s.", "r²SCAN+U+rVV10 single point with band energies, 2 runs (15 atoms, 4×4×4 k-mesh, spin-polarised): 12 s (bands at 24 k-points) and 46 s (bands at 30 k-points) on 16 vCPUs.", "Together these used 59 vCPU-minutes."]}}